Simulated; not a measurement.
{"formula": "Sc5Sb2", "space_group": "Cmcm", "property": "magnetic ground state among collinear orders", "method": {"name": "r²SCAN", "program": "dft", "known_error": "On metals with no moment on V to Ni or in an f shell in our tests, it told rightly whether a magnet has a net moment or is an antiferromagnet in 4 of 7, gave moments to 7 of 18 that have no magnetic order, and made weak magnets' moments several times too large. Its competing phases and elements may have used any of our builds. Put on one zero, their energies agreed within 0.13 meV per atom in nine of ten, but about one magnetic run in fifty ended in another state."}, "notes": ["The moments are spins alone, and a site's is that within a sphere whose radius is about 0.4 of its atom's shortest bond.", "A label such as Sc1 counts that element's sites, in the structure's order.", "The values with spin–orbit coupling rest on a further run, with no atom moved and the spins started along c. All the others leave it out.", "The polarisation is averaged over about 0.1 eV."], "caution": "Some of these results are doubtful; see the notes after them.", "structure": {"cell": {"a": 4.254, "b": 36.491, "c": 4.233}, "sites": [["Sc", "4c", 0, 0.0343, 0.25], ["Sc", "4c", 0, 0.2499, 0.25], ["Sc", "4c", 0, 0.4645, 0.25], ["Sc", "4c", 0, 0.6099, 0.25], ["Sc", "4c", 0, 0.8238, 0.25], ["Sb", "4c", 0, 0.6901, 0.25], ["Sb", "4c", 0, 0.9046, 0.25]], "relaxed_in": "r²SCAN", "starting_structure": "a calculated one from the Alexandria database"}, "values": {"magnetic_order": "ferrimagnetic", "kind_of_order_is_decided_in_this_method": false, "net_moment_μB_per_formula_unit": 0.43, "magnetisation_T": 0.03, "site_moments_μB": {"Sc1": 0.16, "Sc2": -0.3, "Sc3": 0.25, "Sc4": 0.09, "Sc5": 0.05}, "spin_polarisation_at_fermi_level_percent": 13, "with_spin_orbit": {"sizes_of_spin_moments_μB": {"Sc": {"from": 0.04, "to": 0.3}}, "net_spin_moment_μB_per_formula_unit": 0.36}, "without_it_on_the_same_k_points": {"sizes_of_spin_moments_μB": {"Sc": {"from": 0.04, "to": 0.3}}, "net_spin_moment_μB_per_formula_unit": 0.36}, "list_of_orders": [{"order": "the ground state's order (spins opposed in none of the Sc1–Sc3 pairs at 3.00 Å, none of the Sc2–Sc2 pairs at 3.00 Å and all of the Sc2–Sc3 pairs at 7.83 Å)", "energy_meV_per_magnetic_atom": -1.3}, {"order": "spins opposed in none of the Sc1–Sc3 pairs at 3.00 Å, none of the Sc2–Sc2 pairs at 3.00 Å and half of the Sc2–Sc3 pairs at 7.83 Å", "energy_meV_per_magnetic_atom": -0.5}, {"order": "parallel spins", "energy_meV_per_magnetic_atom": 0}]}, "ground_state": {"method": "r²SCAN", "program": "dft", "energy_above_hull_meV_per_atom": 22}, "notes_on_the_results": {"notes": ["By their coarse meshes of k-points, the list's energies can be several meV off.", "The magnetic order is undecided, since the lowest states are too close to rank with confidence. One of them has a net moment of 1.1 μB per formula unit, and the values are for another. Spins are parallel out to 6.87 Å, and opposed in all of the Sc2–Sc3 pairs at 7.83 Å and in all of the Sc1–Sc2 pairs at 7.87 Å. DFT often gives a metal weak moments that the real one lacks, so this one's may not be real.", "This is the lowest state found from 44 collinear starts. The list's distances and energies, per magnetic atom, are from rougher runs with fewer k-points, on the structure relaxed from parallel spins. With the full k-points, and relaxed only where that promised a gain, this state lies 0.6 meV per magnetic atom below parallel spins. Relaxing this order promised next to no gain, so its structure is the one to which the parallel start relaxed. The list leaves out further states, from +1.4 up. The atoms that count as magnetic here are 3/5 of the Sc."]}}